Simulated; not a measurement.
{"formula": "NiTeSe4", "space_group": "C2/m", "property": "magnetocrystalline anisotropy and orbital moments", "method": {"name": "r²SCAN with spin–orbit coupling, in the projected form, by second variation, summed by tetrahedra", "program": "dft", "known_error": "On 20 ferromagnetic metals in our tests, given their measured structures and orders, it had the measured easy direction for 16 and the anisotropy constant within a factor of two for 10, but another order can reverse its sign. r²SCAN has no unique form for spins that can tilt. On 60 random magnets with small cells, in the DFT code but with smearing, older PAW data and coarser k-meshes, the spin–orbit part in its multicollinear form, which we trust less, differed from the projected form's by a median of 21%, and had the other sign for 6. In the projected form, second variation came within 10% of self-consistent runs for 56 of the 58 of those that had both."}, "notes": ["The anisotropy is for 0 K, and includes the dipolar energy. We haven't tested the orbital moments against measurements.", "An element's sites are numbered as they come in the structure.", "The remaining notes are on the crystal's structure and ground state.", "Without a U, r²SCAN+rVV10 can turn an insulating sulfide or selenide with moments into a metal, as r²SCAN did GaV₄S₈ in our tests, though most such metals had no gap in HSE06 either."], "caution": "The crystal's structure or ground state is in some doubt; see the notes after the results.", "structure": {"cell": {"a": 11.458, "b": 3.695, "c": 6.542, "beta": 100.43}, "sites": [["Ni", "2a", 0, 0, 0], ["Te", "2d", 0, 0.5, 0.5], ["Se", "4i", 0.1364, 0, 0.3302], ["Se", "4i", 0.3794, 0, 0.0895]], "relaxed_in": "r²SCAN+rVV10", "starting_structure": "a calculated one from the Open Quantum Materials Database"}, "values": {"anisotropy_constant_MJ_per_m3": 0.39, "anisotropy_energy_meV_per_magnetic_atom": 0.33, "easy_axis": "[0.31 0.01 1]", "hard_axis": "[−0.01 1 0]", "direction_is_clear_of_the_k_point_error": true, "orbital_moments_μB": {"spins along [0.31 0.01 1]": {"Ni": 0.024, "Se2": 0.008}, "spins along [1 0.10 −0.69]": {"Ni": 0.025, "Se2": 0.006}}}, "ground_state": {"method": "r²SCAN+rVV10", "program": "dft", "energy_above_hull_meV_per_atom": 109, "magnetic_order": "ferromagnetic", "kind_of_order_is_decided_in_this_method": false}, "notes_on_the_results": {"notes": ["Spin–orbit coupling is added to the collinear state by second variation. In r²SCAN the spin moments within atomic spheres are Ni 0.38 μB.", "The easiest direction is [0.31 0.01 1]. Spins along [1 0.10 −0.69] cost 0.334 meV per magnetic atom more, and along [−0.01 1 0], the hardest, 0.366. The barrier between the first two is K = 0.393 MJ/m³, to within about 0.019 from the k-points and how they are summed.", "In meV per magnetic atom, the energy along [1 0.10 −0.69] less that along [0.31 0.01 1] is made of +0.326 from spin–orbit coupling in second variation with smearing, +0.008 from removing the smearing and +0.000 from the dipolar fields between the atoms (without a sample's shape). Half the change in each element's spin–orbit energy is Ni −0.061, Te +0.069, Se +0.334. That splits what two elements cause together equally between them, and would add up to the first part if second order were exact.", "Orbital moments are means over a site's atoms, projected on orthogonalised (Löwdin) atomic orbitals, in second variation, and positive where parallel to the atom's spin.", "The dipolar part is summed over the spin density of the run without spin–orbit coupling. It leaves out each atom's field on itself, taking an atom to be all the points that lie nearest to it.", "In its projected form, r²SCAN sees the spin density only along the direction that is being tested, so a tilt of the spins away from that direction has no exchange field.", "The finest k-mesh has 2,400 points. The directions' energies are summed on it by tetrahedra, which have no smearing but converge more slowly with the k-mesh. The density, the spin and orbital moments and the elements' shares have a Gaussian smearing of 0.1 eV. The PAW data and the cutoff, of 528 eV, are the defaults of the DFT code.", "The remaining notes are on the crystal's structure and ground state.", "The crystal's relaxation began in space group P-1 with 6 atoms in the primitive cell, and ended within 0.03 Å of the higher symmetry of space group C2/m.", "The magnetic order is undecided, since the lowest states are too close to rank with confidence. DFT often gives a metal weak moments that the real one lacks, so this one's may not be real."]}, "run_times": {"this_property": ["r²SCAN single point (6 atoms, 300 k-points, spin-polarised): 37 s on 8 vCPUs (Intel Xeon).", "NumPy and SciPy, dipolar sum over the spin density: 4 s on 8 vCPUs (Intel Xeon).", "r²SCAN single point with force-theorem magnetic anisotropy, continued from the converged state (6 atoms, 300 k-points, 2,400-point k-mesh for the non-self-consistent bands, spin-polarised): 8.6 min on 8 vCPUs (Intel Xeon).", "Together these used 74 vCPU-minutes."]}}